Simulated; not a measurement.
{"series": "surface segregation, as its sublattice changes (dopant: Si; crystal: GaAs; face: (001)-β2(2×4); cover: none)", "what_changes": "its sublattice", "about": "These values are gathered from the members' own records, and the series may have further members that aren't given here. A pair of members is compared in the methods that have both. The methods disagree on it if two put it in opposite orders, each by more than any stated margin, and it's otherwise too close to tell if one is within that margin. Signs are counted likewise. A percentage is null where the mean size is within the margin. Agreement between methods doesn't show that they're right.", "quantities": [{"quantity": "the segregation energy from a deep layer to the lowest site in the outermost layer of the atoms that it replaces, with any cover left in place, in eV", "methods_and_checks": ["Plane-wave PAW DFT on slabs in the DFT code, with no zero-point terms. The structures were relaxed with r²SCAN+rVV10, and any other method is a single point on those. This sort of step missed our check against measurements. Against 6 measured segregation enthalpies on Si(001) and Ge(001), r²SCAN+rVV10 was off by 0.29 eV on average (53% of their mean size), and too low in 4. On the same structures the error was 0.30 eV (53%) in HSE06-D3(BJ), 0.26 eV (47%) in rev-vdW-DF2, 0.28 eV (51%) in RPBE. Of 9 differences over 0.3 eV between those cases, r²SCAN+rVV10 had the right sign in 8, and was off by 0.39 eV (72%) on average. The references are all one laboratory's, from growth that may not have reached equilibrium, and no compound was checked. RPBE has no dispersion term, so can put a state that dispersion binds, as it does a large adsorbed molecule, far too high. The methods' agreement is therefore also counted without it. "], "members": [{"member": "anion sites", "note": "Its own record lists a doubt. The program warned of one of its states in HSE06-D3(BJ).", "r²SCAN+rVV10": -0.2, "HSE06-D3(BJ)": -0.51, "rev-vdW-DF2": 0.06, "RPBE": 0.02}, {"member": "cation sites", "note": "Its own record lists a doubt. Its deep reference's carrier is trapped far from the dopant, so the value depends on that depth.", "r²SCAN+rVV10": -0.29, "HSE06-D3(BJ)": -0.32, "rev-vdW-DF2": -0.22, "RPBE": -0.2}], "agreement": {"margin": 0.03, "all methods but RPBE": {"on_each_member's_sign": {"agree": 1, "disagree": 1}, "on_each_pair's_order": {"agree": 0, "disagree": 1}}, "all methods": {"on_each_member's_sign": {"agree": 1, "disagree": 1}, "on_each_pair's_order": {"agree": 0, "disagree": 1}}, "HSE06-D3(BJ) against r²SCAN+rVV10": {"on_each_member's_sign": {"agree": 2, "disagree": 0}, "on_each_pair's_order": {"agree": 0, "disagree": 1}, "mean_difference": -0.17, "mean_absolute_difference_as_percent_of_the_mean_size": 69.4, "mean_absolute_difference_in_changes_between_members_as_percent_of_their_mean_size": 311.1}, "rev-vdW-DF2 against r²SCAN+rVV10": {"on_each_member's_sign": {"agree": 1, "disagree": 1}, "on_each_pair's_order": {"agree": 1, "disagree": 0}, "mean_difference": 0.165, "mean_absolute_difference_as_percent_of_the_mean_size": 67.3, "mean_absolute_difference_in_changes_between_members_as_percent_of_their_mean_size": 211.1}, "RPBE against r²SCAN+rVV10": {"on_each_member's_sign": {"agree": 1, "disagree": 0, "too_close_to_tell": 1}, "on_each_pair's_order": {"agree": 1, "disagree": 0}, "mean_difference": 0.155, "mean_absolute_difference_as_percent_of_the_mean_size": 63.3, "mean_absolute_difference_in_changes_between_members_as_percent_of_their_mean_size": 144.4}}}, {"quantity": "the segregation energy from a deep layer to the lowest site in the second outermost layer of the atoms that it replaces, with any cover left in place, in eV", "methods_and_checks": ["Plane-wave PAW DFT on slabs in the DFT code, with no zero-point terms. The structures were relaxed with r²SCAN+rVV10, and any other method is a single point on those. This sort of step missed our check against measurements. Against 6 measured segregation enthalpies on Si(001) and Ge(001), r²SCAN+rVV10 was off by 0.29 eV on average (53% of their mean size), and too low in 4. On the same structures the error was 0.30 eV (53%) in HSE06-D3(BJ), 0.26 eV (47%) in rev-vdW-DF2, 0.28 eV (51%) in RPBE. Of 9 differences over 0.3 eV between those cases, r²SCAN+rVV10 had the right sign in 8, and was off by 0.39 eV (72%) on average. The references are all one laboratory's, from growth that may not have reached equilibrium, and no compound was checked. RPBE has no dispersion term, so can put a state that dispersion binds, as it does a large adsorbed molecule, far too high. The methods' agreement is therefore also counted without it. "], "members": [{"member": "anion sites", "note": "Its own record lists a doubt. The program warned of one of its states in HSE06-D3(BJ).", "r²SCAN+rVV10": -0.32, "HSE06-D3(BJ)": -0.64, "rev-vdW-DF2": -0.02, "RPBE": -0.05}, {"member": "cation sites", "note": "Its own record lists a doubt. Its deep reference's carrier is trapped far from the dopant, so the value depends on that depth.", "r²SCAN+rVV10": -0.23, "HSE06-D3(BJ)": -0.24, "rev-vdW-DF2": -0.19, "RPBE": -0.19}], "agreement": {"margin": 0.03, "all methods but RPBE": {"on_each_member's_sign": {"agree": 1, "disagree": 0, "too_close_to_tell": 1}, "on_each_pair's_order": {"agree": 0, "disagree": 1}}, "all methods": {"on_each_member's_sign": {"agree": 1, "disagree": 0, "too_close_to_tell": 1}, "on_each_pair's_order": {"agree": 0, "disagree": 1}}, "HSE06-D3(BJ) against r²SCAN+rVV10": {"on_each_member's_sign": {"agree": 2, "disagree": 0}, "on_each_pair's_order": {"agree": 1, "disagree": 0}, "mean_difference": -0.165, "mean_absolute_difference_as_percent_of_the_mean_size": 60.0, "mean_absolute_difference_in_changes_between_members_as_percent_of_their_mean_size": 344.4}, "rev-vdW-DF2 against r²SCAN+rVV10": {"on_each_member's_sign": {"agree": 1, "disagree": 0, "too_close_to_tell": 1}, "on_each_pair's_order": {"agree": 0, "disagree": 1}, "mean_difference": 0.17, "mean_absolute_difference_as_percent_of_the_mean_size": 61.8, "mean_absolute_difference_in_changes_between_members_as_percent_of_their_mean_size": 288.9}, "RPBE against r²SCAN+rVV10": {"on_each_member's_sign": {"agree": 2, "disagree": 0}, "on_each_pair's_order": {"agree": 0, "disagree": 1}, "mean_difference": 0.155, "mean_absolute_difference_as_percent_of_the_mean_size": 56.4, "mean_absolute_difference_in_changes_between_members_as_percent_of_their_mean_size": 255.6}}}]}